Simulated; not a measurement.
{"formula": "ErCo3B2", "space_group": "P6/mmm", "property": "electric field gradients and quadrupole couplings", "method": {"name": "r²SCAN", "program": "our DFT code", "known_error": "In our tests on 74 crystals, none a known magnet or with a U, 83 quadrupole couplings lay typically 10% from the measured ones, but small ones can be far off, and in four salts with nearly degenerate d orbitals Fe's Mössbauer splittings were mostly 1.6 to 3 times too large."}, "notes": ["The gradients are for atoms at rest. Vzz is the tensor's principal value of largest size. A coupling is the size of eQVzz/h, for the isotope's tabulated quadrupole moment Q (Stone, IAEA, INDC(NDS)-0833, 2021).", "In our tests on five metals of lanthanides with 4f in the core, each relaxed in both codes, our DFT code's and VASP's gradients at atoms other than the lanthanide and Pt differed by up to a quarter, and small ones and their asymmetries by more.", "Any hyperfine field from the 4f moments of Er is left out.", "The remaining notes are on the crystal's structure and ground state.", "Er is calculated as trivalent, with its 4f electrons held in the core, so their moment and levels are left out. Its PAW file is pslibrary's, regenerated with an added f projector that was set by agreement with VASP.", "r²SCAN puts the magnetic metals Cr, Fe and Co too low in energy beside many of their compounds, so one that has been made can seem unstable, most of all where that element is among its competing phases.", "r²SCAN can give a metal moments that are too large, or that the real one lacks, and can choose the wrong order."], "caution": "Some of these results are doubtful; see the notes after them.", "structure": {"cell": {"a": 4.997, "c": 2.929}, "sites": [["Er", "1a", 0, 0, 0], ["Co", "3g", 0.5, 0, 0.5], ["B", "2c", "1/3", "2/3", 0]], "relaxed_in": "r²SCAN", "starting_structure": "a measured one from the Crystallography Open Database"}, "values": {"sites": {"Er": {"Vzz_1e21_V_per_m2": null}, "Co": {"Vzz_1e21_V_per_m2": 4.47, "asymmetry": 0.56, "isotope": "59Co", "quadrupole_coupling_size_MHz": 45.4, "highest_NQR_line_MHz": 9.41}, "B": {"Vzz_1e21_V_per_m2": -0.25, "asymmetry": 0.04, "Vzz_axis": "along c", "isotope": "11B", "quadrupole_coupling_size_MHz": 0.249, "highest_NQR_line_MHz": 0.125}}}, "ground_state": {"method": "r²SCAN", "program": "our DFT code", "energy_above_hull_meV_per_atom": 13, "magnetic_order_without_4f_moments": "ferrimagnetic", "kind_of_order_is_decided_in_this_method": false}, "notes_on_the_results": {"notes": ["In 10²¹ V/m², Vzz comes out as +30.3 (asymmetry 0.01) at Er. That isn't given as a value, since the 4f electrons are frozen as a round shell, which leaves out their own gradient.", "By Löwdin's projections, B's p orbital along the axis of Vzz holds 0.92 electrons, and the two across it 0.92 each on average. These counts move charge from anions to cations, so they compare only between sites with like neighbours, and to about 0.03 electron. In our tests an imbalance of under 0.2 electron followed the gradient poorly.", "At Co, a coarser mesh of k-points may change the gradient by up to a quarter, or by 0.04 × 10²¹ V/m² where it is small.", "The gradients are those of the magnetic state, whose order, uneven filling of the orbitals or slight distortion can give a site a gradient or an asymmetry that the structure's symmetry forbids. Where it makes a site's atoms differ, the largest is given. Vzz runs from +4.33 to +4.47 at Co. An NQR line leaves out the hyperfine field of that order, which would split it."]}, "run_times": {"this_property": ["Our DFT code, r²SCAN single point with electric field gradients, 2 runs (6 atoms, spin-polarised): 36 s (2,970 k-points) and 69 s (6,048 k-points) on 16 vCPUs (AMD EPYC).", "Our DFT code, r²SCAN single point (6 atoms, 1,700 k-points, spin-polarised): 27 s on 16 vCPUs (AMD EPYC).", "Together these used 35 vCPU-minutes."]}}